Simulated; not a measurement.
{"formula": "SrAu2In", "space_group": "P6_3/mmc", "property": "plasma frequency and Fermi velocity", "method": {"name": "r²SCAN", "program": "The DFT code and BoltzTraP2 26.3.1", "known_error": "In our tests on 28 metals, its plasma frequencies missed the measured ones by 13% in the median and were mostly too high, most of all in the magnets Fe and FeSn, at 1.7 and 2.6 times the measured."}, "notes": ["BoltzTraP2 interpolated the bands from 200 irreducible k-points. The sums over the Fermi surface are at 300 K, without spin–orbit coupling. The plasma frequency is Drude's, unscreened. All electrons are taken to have one mean free path λ, which isn't calculated. Correlations that make electrons heavier are left out."], "structure": {"cell": {"a": 4.772, "c": 10.056}, "sites": [["Sr", "2c", "1/3", "2/3", 0.25], ["Au", "4f", "1/3", "2/3", 0.5721], ["In", "2a", 0, 0, 0]], "relaxed_in": "r²SCAN", "starting_structure": "a calculated one from the Alexandria database"}, "values": {"plasma_frequency_eV": 5.78, "rms_fermi_velocity_1e5_m_per_s": 8.77, "resistivity_times_mean_free_path_1e-16_ohm_m2": 13.9, "lowest_plasma_frequency_eV": 3.73, "highest_plasma_frequency_eV": 6.57, "resistivity_times_mean_free_path_along_best_axis_1e-16_ohm_m2": 11.4, "resistivity_times_mean_free_path_along_worst_axis_1e-16_ohm_m2": 25.0}, "ground_state": {"method": "r²SCAN", "program": "dft", "energy_above_hull_meV_per_atom": 57, "magnetic_order": "none"}, "notes_on_the_results": {"notes": ["The plasma frequency is 6.57 eV in the ab plane and 3.73 along c, with a root mean square of 5.78. On their own k-mesh, these sums have 0.41 states per eV and atom at the Fermi level.", "The resistivity times λ is 11.4 × 10⁻¹⁶ Ω m² in the ab plane and 25.0 along c, with a harmonic mean of 13.9."]}, "run_times": {"this_property": ["r²SCAN single point with band energies, 2 runs (8 atoms, 256 k-points): 17 s (bands at 42 k-points) and 20 s (bands at 96 k-points) on 4 vCPUs (AMD EPYC).", "r²SCAN single point with band energies, 3 runs (8 atoms, 256 k-points): from 8 s (bands at 200 k-points) to 13 s (bands at 320 k-points) on 16 vCPUs (AMD EPYC), summing to 34 s.", "BoltzTraP2, band interpolation and Boltzmann transport, 3 runs (8 atoms, 6 bands): from 11 s (200 irreducible k-points) to 13 s (96 irreducible k-points) on 4 vCPUs (AMD EPYC), summing to 37 s.", "Together these used 14 vCPU-minutes."]}}